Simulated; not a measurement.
{"formula": "LaMoO4F", "space_group": "C2/m", "property": "band gap under pressure", "method": {"name": "r²SCAN, from cells of slightly less and more volume with the shape and atoms relaxed, at 0 K", "program": "dft", "known_error": "In our tests of r²SCAN on nine mostly stiff crystals without moments, the gap's dE/d ln V was on average 1.0 eV from the measured one and its dE/dP 7 meV per GPa, though a soft crystal's error per GPa can be many times that."}, "notes": ["The remaining notes are on the crystal's structure and ground state.", "In a wide-gap oxide of Ti, V, Nb, Ta, Mo or W, the gap in r²SCAN is typically 0 to 15% below the measured edge of absorption, by our tests."], "caution": "Some of these results are doubtful; see the notes after them.", "structure": {"cell": {"a": 9.975, "b": 7.667, "c": 7.151, "beta": 107.74}, "sites": [["La", "4i", 0.2054, 0, 0.1101], ["Mo", "4i", 0.3501, 0, 0.7249], ["O", "4i", 0.2674, 0, 0.4719], ["O", "4i", 0.4671, 0, 0.2251], ["O", "8j", 0.2033, 0.3195, 0.157], ["F", "4i", 0.013, 0, 0.8248]], "relaxed_in": "r²SCAN", "starting_structure": "a calculated one from the Alexandria database"}, "values": {"gap_slope_with_pressure_meV_per_GPa": -3.3, "gap_slope_with_log_volume_eV": 0.21, "least_direct_gap_slope_with_log_volume_eV": null, "hydrostatic_bulk_modulus_GPa": 61.8}, "ground_state": {"method": "r²SCAN", "program": "dft", "energy_above_hull_meV_per_atom": 29, "band_gap_eV": 4.24, "magnetic_order": "none"}, "notes_on_the_results": {"notes": ["With 2% less and more volume (steps of 0.02 in ln V), and the shape and atoms relaxed, the pressure changes by +1.23 and −1.24 GPa, which is a bulk modulus of 61.8 GPa. Each 1% of volume changes a by 0.44%, b by 0.31% and c by 0.34%, and the angles too.", "The r²SCAN gap changes by −5 meV when squeezed and by +4 meV when stretched, so dE/d ln V is 0.21 eV and dE/dP is −3.3 meV per GPa.", "The least direct gap changes by +28 meV when squeezed and by −16 meV when stretched. Those make no single slope. The squeezed side alone gives a dE/d ln V of −1.39 eV and the stretched side −0.79, and neither counts as a result.", "A slope of under 1 eV in the volume is within the method's error, so even its sign is unsure.", "The remaining notes are on the crystal's structure and ground state.", "Another structure of this formula, one built by analogy with a form of SmMoO₄F, in space group P2_1/c, lies 19 meV per atom below the crystal."]}, "run_times": {"this_property": ["r²SCAN relaxation in a fixed cell, 9 runs (14 atoms, 144 k-points): from 15 s (4 steps) to 23 s (6 steps) on 16 vCPUs (AMD EPYC), summing to 2.8 min.", "r²SCAN single point with band energies, 3 runs (14 atoms, 45 k-points): from 7 s (bands at 53 k-points) to 9 s (bands at 58 k-points) on 16 vCPUs (AMD EPYC), summing to 24 s.", "Together these used 51 vCPU-minutes."]}}